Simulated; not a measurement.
{"formula": "BaInGe", "space_group": "P3m1", "property": "relaxed structure and formation energy", "method": {"name": "r²SCAN", "program": "dft", "known_error": "On alloys and other crystals with few anions or none in our tests, it missed measured formation enthalpies by 0.05 eV per atom and volumes by 1.5% on average. Its competing phases and elements may have used any of our builds. Put on one zero, their energies agreed within 0.13 meV per atom in nine of ten, but about one magnetic run in fifty ended in another state."}, "notes": ["A learned potential took the relaxation's first steps, and DFT finished it. No distortion of lower symmetry was looked for, except any that an order of spins or orbitals brings, so the crystal may be unstable against one.", "The hull is built from a list of measured and predicted phases of these elements, in the same method. Most of those were relaxed by a learned potential and then loosely by DFT, which in a few left the potential's cell as it was.", "The states at the Fermi level are averaged over about 0.1 eV.", "The formation energy is relative to bcc Ba, tetragonal In and diamond Ge.", "The relaxed crystal is itself among the listed phases, one from the Materials Project."], "structure": {"cell": {"a": 4.583, "c": 5.236}, "sites": [["Ba", "1a", 0, 0, 0], ["In", "1b", "1/3", "2/3", 0.4586], ["Ge", "1c", "2/3", "1/3", 0.578]], "relaxed_in": "r²SCAN", "before_relaxation": {"source": "a calculated one from the Materials Project", "space_group": "P3m1", "cell": {"a": 4.713, "c": 5.094}, "sites": [["Ba", "1a", 0, 0, 0], ["In", "1b", "1/3", "2/3", 0.4712], ["Ge", "1c", "2/3", "1/3", 0.549]]}}, "values": {"formation_energy_eV_per_atom": -0.612, "energy_above_hull_meV_per_atom": 31, "cohesive_energy_eV_per_atom": 3.38, "band_gap_eV": 0.0, "states_at_fermi_level_per_eV_per_atom": 0.41, "unenhanced_sommerfeld_coefficient_mJ_per_K2_per_mol_of_atoms": 0.97, "density_g_per_cm3": 5.66, "volume_Å3_per_atom": 31.75, "magnetic_order": "none", "dimensions_of_bonding": 3, "is_polar": true, "nearest_neighbours_Å": {"In–Ge": 2.72, "Ba–Ge": 3.45}, "neighbours": {"Ba": "6 Ge (3 at 3.45 and 3 at 4.02 Å) and 6 In (3 at 3.57 and 3 at 3.88 Å)", "In": "3 Ge at 2.72 Å and 6 Ba (3 at 3.57 and 3 at 3.88 Å)", "Ge": "3 In at 2.72 Å and 6 Ba (3 at 3.45 and 3 at 4.02 Å)"}, "lowest_mixture_of_other_formulas": [{"formula": "BaGe2", "space_group": "Pnma", "share_of_atoms": 0.5, "formation_energy_eV_per_atom": -0.631, "structure_is_from": "the Materials Project"}, {"formula": "BaIn2", "space_group": "Imma", "share_of_atoms": 0.5, "formation_energy_eV_per_atom": -0.655, "structure_is_from": "the Materials Project"}], "energy_above_that_mixture_meV_per_atom": 31}, "notes_on_the_results": {"notes": ["Another structure of this formula, one built by analogy with a form of BaGaGe, in space group P6_3/mmc, lies 12 meV per atom below the crystal. That structure has a formation energy of −0.624 eV per atom and 31.5 Å³ per atom, and is listed with 12 atoms in its primitive cell. On its own mesh of k-points, that structure's gap is zero in r²SCAN.", "No lower state came from starting with parallel or opposed spins."]}, "run_times": {"relaxation_and_ground_state": ["The learned potential PET-MAD, first guess at the structure, which DFT may not use (3 atoms): 11 s on 4 vCPUs (Intel Xeon).", "r²SCAN single point, 9 runs: from 8 s (3 atoms, 448 k-points, light settings) to 27 s (6 atoms, 256 k-points, spin-polarised, light settings) on 4 vCPUs (AMD EPYC), summing to 2.0 min.", "r²SCAN relaxation (3 atoms, 448 k-points, 5 steps): 17 s on 4 vCPUs (AMD EPYC).", "r²SCAN relaxation (3 atoms, 2,250 k-points, 6 steps): 14 s on 16 vCPUs (AMD EPYC).", "r²SCAN single point with band energies (3 atoms, 486 k-points, bands at 250 k-points): 19 s on 4 vCPUs (AMD EPYC).", "Together these used 15 vCPU-minutes."]}}